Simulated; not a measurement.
{"formula": "Bi5CoFe4O15", "space_group": "P1", "property": "effective masses", "method": {"name": "r²SCAN+U without spin–orbit coupling or phonons, as the bare bands' conductivity masses, averaged over each edge's carriers at 300 K", "program": "The DFT code and BoltzTraP2 26.3.1"}, "notes": ["A carrier's mass is the harmonic mean over directions.", "The distance to the next band is the least at one k-point, among the states within 0.1 eV of the edge.", "Spin–orbit coupling on its heavy atoms can change the masses markedly.", "The moments are held in their order, which a real crystal may have lost at 300 K. Another order, even of nearly the same energy, can halve or double a heavy mass.", "Values are capped at 50 mₑ. A heavier mass is only rough, and the interpolation's noise can make it far too light.", "The calculated cell is nearly 10 copies of a smaller one. That folds the bands, so the next band can be the same one, brought from another wavevector.", "These masses can depend strongly on the U, and with the same U two codes differed by a quarter in one of our tests. Real carriers in such a crystal may hop as small polarons, which are left out.", "The remaining notes are on the crystal's structure and ground state.", "In our tests on oxides, the gap in r²SCAN with a U missed measured ones by 0.5 eV on average, and was about as often too wide as too narrow.", "With spin–orbit coupling a gap in r²SCAN+U is usually too narrow, so it needn't be nearer the real one than the gap without.", "r²SCAN+U can choose the wrong magnetic order, or give one to a crystal that really has none."], "caution": "Some of these results are doubtful; see the notes after them.", "values": {"electron_mass_mₑ": 25, "electron_masses_by_direction_mₑ": {"at 21° from [1−10]": 13, "at 4° from [110]": 23, "normal to the ab plane": "over 50"}, "electron_density_of_states_mass_mₑ": 13, "effective_density_of_conduction_states_at_300_K_per_cm3": 1.2e+21, "distance_to_the_next_conduction_band_of_its_spin_eV": 0.01, "hole_mass_mₑ": 1.7, "hole_masses_by_direction_mₑ": {"at 31° from the normal to the bc plane": 1.1, "at 26° from [1−11]": 1.4, "at 27° from [011]": 7.4}, "hole_density_of_states_mass_mₑ": 2.8, "effective_density_of_valence_states_at_300_K_per_cm3": 1.2e+20, "distance_to_the_next_valence_band_of_its_spin_eV": 0.0}, "structure": {"cell": {"a": 3.755, "b": 5.972, "c": 15.083, "alpha": 87.53, "beta": 88.56, "gamma": 88.5}, "sites": [["Bi", "1a", 0, 0, 0], ["Bi", "1a", -0.0006, 0.7978, 0.5982], ["Bi", "1a", -0.006, 0.4007, 0.7997], ["Bi", "1a", 0.0239, 0.1825, 0.404], ["Bi", "1a", -0.0008, 0.5988, 0.2014], ["Co", "1a", 0.5547, 0.7146, 0.423], ["Fe", "1a", 0.5499, 0.3222, 0.625], ["Fe", "1a", 0.5547, 0.1204, 0.2276], ["Fe", "1a", 0.553, 0.5205, 0.0267], ["Fe", "1a", 0.5512, 0.9208, 0.8259], ["O", "1a", 0.0485, 0.4031, 0.6536], ["O", "1a", 0.052, 0.1956, 0.257], ["O", "1a", 0.0517, 0.601, 0.0551], ["O", "1a", 0.0502, -0.0008, 0.8547], ["O", "1a", 0.0512, 0.8084, 0.4524], ["O", "1a", 0.5613, 0.3985, 0.1531], ["O", "1a", 0.5549, 0.6042, 0.5505], ["O", "1a", 0.5577, 0.2012, 0.7517], ["O", "1a", 0.5527, 0.0099, 0.3566], ["O", "1a", 0.5577, 0.8032, 0.9534], ["O", "1a", 0.5795, 0.4905, 0.3521], ["O", "1a", 0.5857, 0.2756, 0.9556], ["O", "1a", 0.5796, 0.077, 0.5547], ["O", "1a", 0.5842, 0.8708, 0.1591], ["O", "1a", 0.5801, 0.6726, 0.7565]], "relaxed_in": "r²SCAN+U (U = 2.3 eV on Co and 2.5 eV on Fe)", "starting_structure": "a calculated one from the Materials Project"}, "ground_state": {"method": "r²SCAN+U", "program": "dft", "energy_above_hull_meV_per_atom": 16, "magnetic_order": "antiferromagnetic"}, "notes_on_the_results": {"notes": ["Electrons: 13.0 mₑ at 21° from [1−10], 23.2 at 4° from [110] and 580 normal to the ab plane, with a harmonic mean of 24.6. Their density-of-states mass, with all bands and valleys, is 13.3 mₑ. At the edge's own wavevector, the next band of its spin lies 0.09 eV higher. Among the states within 0.1 eV of the edge, that vertical distance falls to about 0.01 eV.", "The remaining notes are on the crystal's structure and ground state.", "The crystal's relaxation moved far from the starting structure.", "The ground state's band edges weren't searched for again with spin–orbit coupling, so its gap with that may be too wide."], "on_the_method": {"known_error": "We have no test on magnets or on bands as narrow as its electrons', whose masses depend strongly on the functional and the U, and whose real carriers often hop as small polarons."}}, "run_times": {"this_property": ["r²SCAN+U single point with band energies, 10 runs (50 atoms, 60 k-points, spin-polarised): from 81 s (bands at 1 k-point) to 7.8 min (bands at 160 k-points) on 16 vCPUs (AMD EPYC), summing to 56 min.", "BoltzTraP2, band interpolation and Boltzmann transport (50 atoms, 28 bands, 555 irreducible k-points): 13 s on 4 vCPUs (AMD EPYC).", "Together these used 15 vCPU-hours."]}}